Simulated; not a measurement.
{"formula": "Eu2PdAuIn4", "space_group": "Amm2", "property": "Mössbauer parameters", "of": {"nucleus": "151Eu"}, "method": {"name": "r²SCAN", "program": "dft", "known_error": "In our tests its isomer shifts missed 26 measured ones by 1.3 mm/s on average, of a range of 14."}, "notes": ["The parameters are for atoms at rest. Velocities are for the γ ray of 21.54 keV. The coupling is eQVzz, for the ground level's tabulated quadrupole moment Q of +903 mb (Stone, IAEA, INDC(NDS)-0833, 2021). A site's number counts its element's sites in the structure's order.", "The isomer shift is against EuF₃, from the density at the nucleus by a straight line that is fitted to the measured shifts of 26 sites. It spreads the shifts of Eu(II) about half as widely again as they are measured. For Eu(III) it has held only in oxides and a fluoride. Beside Cl and Br, r²SCAN left that ion partly divalent, and its shift 4 mm/s too low. We haven't compared this nucleus's calculated couplings with measured ones.", "Spin–orbit coupling is left out, which can move the gradients at and beside Eu, Au and In. In our tests it moved some heavy elements' by next to nothing, and Bi's in Bi₂Se₃ by over half.", "The gradients are those of the magnetic state, whose order, uneven filling of the orbitals or slight distortion can give a site a gradient or an asymmetry that the structure's symmetry forbids.", "In a metal, Eu that is really trivalent or of intermediate valence can come out too nearly divalent, with a shift that is several mm/s too low.", "The remaining notes are on the crystal's structure and ground state.", "r²SCAN puts Eu's filled 4f levels too high, which narrows the gap of a compound of divalent Eu or closes it, and its volume can be 5% too small.", "r²SCAN can choose the wrong magnetic order in a metal."], "caution": "The crystal's structure or ground state is in some doubt; see the notes after the results.", "values": {"sites": {"Eu1": {"isomer_shift_mm_per_s": -8.9, "quadrupole_coupling_mm_per_s": 12.21, "Vzz_1e21_V_per_m2": 9.72, "asymmetry": 0.5, "Vzz_axis": "along a"}, "Eu2": {"isomer_shift_mm_per_s": -9.3, "quadrupole_coupling_mm_per_s": 12.36, "Vzz_1e21_V_per_m2": 9.84, "asymmetry": 0.6, "Vzz_axis": "along a"}}, "mean_isomer_shift_mm_per_s": -9.1}, "structure": {"cell": {"a": 7.71, "b": 4.595, "c": 10.894}, "sites": [["Eu", "2a", 0, 0, 0], ["Eu", "2b", 0.5, 0, 0.1396], ["Pd", "2a", 0, 0, 0.2817], ["Au", "2b", 0.5, 0, 0.853], ["In", "4c", 0.1938, 0, 0.7097], ["In", "4c", 0.2982, 0, 0.4263]], "relaxed_in": "r²SCAN", "starting_structure": "a calculated one from the Open Quantum Materials Database"}, "ground_state": {"method": "r²SCAN", "program": "dft", "energy_above_hull_meV_per_atom": 3, "magnetic_order": "ferromagnetic"}, "notes_on_the_results": {"notes": ["No hyperfine field is given, since in our tests at Eu and Gd its contact part was 3 to 8 times the whole measured field.", "The remaining notes are on the crystal's structure and ground state.", "Spin–orbit coupling takes the ground state's density of states at the Fermi level from 0.62 to 0.84 per eV per atom. So large a change may come from a sharp peak, and is then unreliable."]}, "run_times": {"this_property": ["r²SCAN single point with electric field gradients, 2 runs (8 atoms, spin-polarised): 2.2 min (960 k-points) and 6.9 min (2,160 k-points) on 16 vCPUs (Intel Xeon)."]}}